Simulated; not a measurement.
{"formula": "C15H13N5O2", "space_group": "Pc", "property": "band gap", "method": {"name": "HSE06, without phonons or spin–orbit coupling, but for the values that name the coupling", "program": "dft", "known_error": ""}, "notes": ["Coordinates of k are in the reciprocal axes of the conventional cell."], "values": {"band_gap_eV": 3.51, "gap_type": "indirect", "valence_top_at": "zone-boundary point k = (0.5, 0.5, 0)", "conduction_bottom_at": "Γ", "least_direct_gap_eV": 3.79, "least_direct_gap_at": "Γ", "band_gap_with_spin_orbit_eV": 3.51}, "structure": {"cell": {"a": 10.338, "b": 4.401, "c": 15.752, "beta": 106.68}, "sites": [["C", "2a", 0, 0.0106, 0], ["C", "2a", 0.0002, 0.1162, 0.1505], ["C", "2a", 0.055, 0.1588, 0.0807], ["C", "2a", 0.1849, 0.4641, 0.398], ["C", "2a", 0.1904, 0.3791, 0.8209], ["C", "2a", 0.2844, 0.2633, 0.4414], ["C", "2a", 0.2952, 0.417, 0.7837], ["C", "2a", 0.39, 0.2188, 0.4038], ["C", "2a", 0.3948, 0.3766, 0.3272], ["C", "2a", 0.5167, 0.2061, 0.159], ["C", "2a", 0.5733, 0.3734, 0.2466], ["C", "2a", 0.7259, 0.4465, 0.5481], ["C", "2a", 0.8347, 0.2322, 0.5601], ["C", "2a", 0.8914, 0.1823, 0.4904], ["C", "2a", 0.8905, 0.0779, 0.6411], ["H", "2a", 0.0422, 0.0431, 0.9453], ["H", "2a", 0.0408, 0.234, 0.2129], ["H", "2a", 0.1407, 0.31, 0.0893], ["H", "2a", 0.0994, 0.5017, 0.4235], ["H", "2a", 0.1093, 0.2236, 0.7901], ["H", "2a", 0.2822, 0.1442, 0.5011], ["H", "2a", 0.3006, 0.2915, 0.7256], ["H", "2a", 0.5432, 0.1767, 0.0336], ["H", "2a", 0.5572, 0.3825, 0.7363], ["H", "2a", 0.6816, 0.3301, 0.2718], ["H", "2a", 0.693, 0.4317, 0.9851], ["H", "2a", 0.7667, 0.2658, 0.6922], ["H", "2a", 0.8485, 0.3016, 0.4285], ["O", "2a", 0.4298, 0.0087, 0.1483], ["O", "2a", 0.841, 0.1156, 0.7108], ["N", "2a", 0.4999, 0.0309, 0.4282], ["N", "2a", 0.5108, 0.2756, 0.3124], ["N", "2a", 0.571, 0.0652, 0.3731], ["N", "2a", 0.5715, 0.2884, 0.0944], ["N", "2a", 0.671, 0.5011, 0.1107]], "relaxed_in": "r²SCAN+rVV10", "starting_structure": "a measured one from the Crystallography Open Database"}, "ground_state": {"method": "r²SCAN+rVV10", "program": "dft", "energy_above_hull_meV_per_atom": 262, "band_gap_eV": 2.75, "magnetic_order": "none"}, "notes_on_the_results": {"notes": ["Spin–orbit coupling doesn't change the gap in r²SCAN on this structure, and so is taken not to change HSE06's.", "The remaining notes are on the crystal's structure and ground state.", "Its volume ends 5% smaller than in the measured structure from which it began. The calculation leaves out thermal and zero-point expansion."]}, "run_times": {"this_property": ["HSE06 single point with band energies (70 atoms, 18 k-points, bands at 7 k-points): 49 s on 32 vCPUs (Intel Xeon).", "r²SCAN single point, 2 runs (70 atoms): 6 s (16 k-points) and 51 s (60 k-points) on 16 vCPUs.", "r²SCAN single point with band energies, 2 runs (70 atoms, 16 k-points): 26 s (bands at 21 k-points) and 51 s (bands at 45 k-points) on 16 vCPUs (Intel Xeon).", "r²SCAN+SOC single point with band energies (70 atoms, 16 k-points, with a search for the band edges over many further k-points): 1.8 min on 16 vCPUs (AMD EPYC).", "Together these used 90 vCPU-minutes.", "Of these, the runs added for a study of the band edges with spin–orbit coupling (methods run: r²SCAN, r²SCAN+SOC) used 64 vCPU-minutes.", "A calculation may also rest on runs that weren't added for it."]}}